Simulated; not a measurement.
{"formula": "MgCdSe2", "space_group": "R3m", "property": "band gap", "method": {"name": "HSE06, without phonons or spin–orbit coupling, but for the values that name the coupling", "program": "dft", "known_error": "In our tests on 150 semiconductors to which it gave 1 to 4 eV, HSE06 missed the measured gap by 0.3 eV on average, and was up to about 1 eV too narrow in ionic ones."}, "notes": ["The change that spin–orbit coupling makes to the gap is from HSE06 made self-consistent with it.", "In our tests on 16 gaps under 4 eV, HSE06 with the coupling was 0.2 eV narrower than measured on average, and it can be 1 eV narrower in an ionic crystal."], "structure": {"cell": {"a": 4.256, "c": 20.806}, "sites": [["Mg", "3a", 0, 0, 0], ["Cd", "3a", 0, 0, 0.4979], ["Se", "3a", 0, 0, 0.3709], ["Se", "3a", 0, 0, 0.8768]], "relaxed_in": "r²SCAN+rVV10", "starting_structure": "a calculated one from the Alexandria database"}, "values": {"band_gap_eV": 2.31, "gap_type": "direct", "valence_top_at": "Γ", "conduction_bottom_at": "Γ", "least_direct_gap_eV": 2.31, "band_gap_with_spin_orbit_eV": 2.17, "least_direct_gap_with_spin_orbit_eV": 2.17}, "ground_state": {"method": "r²SCAN+rVV10", "program": "dft", "energy_above_hull_meV_per_atom": 15, "band_gap_eV": 1.84, "magnetic_order": "none"}, "run_times": {"this_property": ["HSE06 single point (4 atoms, 108 k-points): 14 s on 16 vCPUs (Intel Xeon).", "r²SCAN+SOC single point with band energies (4 atoms, 64 k-points, with a search for the band edges): 17 s on 16 vCPUs (Intel Xeon).", "HSE06+SOC single point (4 atoms, 108 k-points): 1.9 min on 16 vCPUs (Intel Xeon).", "r²SCAN single point, 2 runs (4 atoms): 2 s (108 k-points) and 4 s (392 k-points) on 4 vCPUs (AMD EPYC).", "r²SCAN single point with band energies, 2 runs (4 atoms, 108 k-points): 5 s (bands at 3 k-points) and 11 s (bands at 68 k-points) on 4 vCPUs (Intel Xeon).", "Together these used 40 vCPU-minutes."]}}